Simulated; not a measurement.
{"formula": "GaTaO4", "space_group": "P2/c", "property": "lattice thermal conductivity", "of": {"temperature_K": 300}, "method": {"name": "the phonons' Boltzmann equation with three-phonon, four-phonon and isotope scattering, and wave-like tunnelling between branches, on forces from r²SCAN", "program": "The DFT code, phono3py 4.13 and FourPhonon 1.3, with our own scripts for the force constants", "known_error": "In our test of r²SCAN near 300 K on 44 crystals that are bonded in three dimensions, it lay typically 13% above single crystals' measured values and 50% above polycrystals', and one in ten was off by a factor of 2."}, "notes": ["The crystal is taken as perfectly ordered, and any mixing of its elements on one kind of site, as in a solid solution, would usually lower the conductivity, and greatly if their masses differ widely.", "The conductivity is a mean over directions, for the perfect lattice as it is at 0 K, whether or not that survives to this temperature.", "The force constants were fitted to the forces in 118 randomly displaced supercells, with Born charges found by perturbation theory with r²SCAN.", "The strongest bonds set the cubic forces' share, which says little of a loosely held atom.", "The carriers' medians are weighted by the heat that each mode carries, and that of the free path needn't be the product of the other two. These medians follow whichever modes still carry the heat, so more scattering can raise them.", "Branches are counted from the lowest at each wavevector.", "The phonons' mesh has 729 wavevectors, and a listed mode's share of the heat is that of all its equivalent wavevectors together. The modes nearest Γ also stand for the longer waves that the mesh misses, so their shares, and those of the lowest frequencies, depend on the mesh.", "Tunnelling between branches is in the conductivity, and is left out of the shares of the heat and of the medians. Tunnelling isn't calculated again for any figure in grains, with one isotope or without four-phonon scattering.", "The grains' walls are taken to scatter every phonon.", "Wavevectors q are in the reciprocal axes of the conventional cell.", "The values leave out spin–orbit coupling.", "The remaining notes are on the crystal's structure and ground state.", "In a wide-gap oxide of Ti, V, Nb, Ta, Mo or W, the gap in r²SCAN is typically 0 to 15% below the measured edge of absorption, by our tests."], "structure": {"cell": {"a": 4.595, "b": 5.574, "c": 4.966, "beta": 90.53}, "sites": [["Ga", "2e", 0, 0.1617, 0.25], ["Ta", "2f", 0.5, 0.6797, 0.25], ["O", "4g", 0.229, 0.1139, 0.9207], ["O", "4g", 0.2718, 0.386, 0.4194]], "relaxed_in": "r²SCAN", "starting_structure": "a calculated one from the Materials Cloud three-dimensional crystals database, as copied in the data set Massive Atomic Diversity"}, "values": {"conductivity_W_per_m_K": 9.4, "conductivity_by_axis_W_per_m_K": {"a": 10, "b": 6.7, "c": 12}, "isotopically_pure_conductivity_W_per_m_K": 9.5, "conductivity_in_100_nm_grains_W_per_m_K": 6.1, "lattice_thermal_diffusivity_mm2_per_s": 3.3, "isochoric_heat_capacity_MJ_per_m3_K": 2.89, "heat_carriers": {"median_free_path_nm": 41, "median_speed_km_per_s": 3.0, "median_lifetime_ps": 12, "percent_of_heat_capacity_that_carries_half_the_heat": 0.87}, "frequency_below_which_heat_is_carried_cm-1": {"50%": 72, "90%": 280}, "percent_of_heat_by_frequency_cm-1": {"0 to 50": 29, "50 to 100": 38, "100 to 150": 11, "150 to 200": 7, "200 to 250": 4, "250 to 300": 3, "300 to 350": 3, "350 to 400": 1, "over 400": 4}, "percent_of_heat_by_branch": {"1": 23, "2": 23, "3": 26, "4": 3, "5": 3, "6": 3, "7 to 36": 19}, "modes_that_carry_the_most_heat": [{"branch": 3, "at": "q = (1/9, 0, 0)", "equivalent_wavevectors": 2, "frequency_cm-1": 51, "speed_km_per_s": 6.1, "lifetime_ps": 60, "percent_of_heat": 4.6}, {"branch": 3, "at": "q = (0, 0, 1/9)", "equivalent_wavevectors": 2, "frequency_cm-1": 50, "speed_km_per_s": 6.5, "lifetime_ps": 44, "percent_of_heat": 3.4}, {"branch": 3, "at": "q = (0, 1/9, 0)", "equivalent_wavevectors": 2, "frequency_cm-1": 42, "speed_km_per_s": 6.2, "lifetime_ps": 48, "percent_of_heat": 2.9}, {"branch": 2, "at": "q = (0, 0, 1/9)", "equivalent_wavevectors": 2, "frequency_cm-1": 29, "speed_km_per_s": 3.8, "lifetime_ps": 83, "percent_of_heat": 2.1}, {"branch": 3, "at": "q = (0, 1/9, 1/9)", "equivalent_wavevectors": 4, "frequency_cm-1": 63, "speed_km_per_s": 5.9, "lifetime_ps": 19, "percent_of_heat": 2.0}, {"branch": 2, "at": "q = (0, 1/9, 1/9)", "equivalent_wavevectors": 4, "frequency_cm-1": 37, "speed_km_per_s": 3.6, "lifetime_ps": 48, "percent_of_heat": 1.9}, {"branch": 2, "at": "q = (1/9, 1/9, 0)", "equivalent_wavevectors": 4, "frequency_cm-1": 38, "speed_km_per_s": 3.6, "lifetime_ps": 46, "percent_of_heat": 1.9}, {"branch": 2, "at": "q = (1/9, 0, 0)", "equivalent_wavevectors": 2, "frequency_cm-1": 30, "speed_km_per_s": 3.7, "lifetime_ps": 59, "percent_of_heat": 1.6}], "heat_capacity_weighted_anharmonic_linewidth_percent_of_frequency": 1.9, "cubic_forces_at_classical_thermal_displacements_percent_of_harmonic": 13, "four_phonon_percent_of_heat_carrying_phonons_scattering": 4, "tunnelling_percent_of_conductivity": 5}, "ground_state": {"method": "r²SCAN", "program": "dft", "energy_above_hull_meV_per_atom": 0, "magnetic_order": "none"}, "notes_on_the_results": {"notes": ["The conductivity would be 3% higher without four-phonon scattering, and 1% higher in the relaxation-time approximation.", "Our own correction for the longest sound waves, which phono3py's mesh samples poorly, gives 14% of the conductivity.", "A separate calculation of its harmonic spectrum, by frozen waves, found no imaginary mode at its own wavevectors."]}, "run_times": {"this_property": ["Drawing of randomly displaced supercells: 2 s on 4 vCPUs (Intel Xeon).", "r²SCAN single point, 40 runs: from 11 s (60 atoms, 2×2×2 k-mesh) to 41 s (60 atoms, 12 k-points) on 16 vCPUs, summing to 13 min.", "r²SCAN single point, 82 runs: from 6 s (36 atoms, 2×2×2 k-mesh) to 54 s (60 atoms, 6 k-points) on 4 vCPUs, summing to 26 min.", "r²SCAN DFPT permittivity and Born charges with their ground state (12 atoms, 72 k-points, 288-point k-mesh for the field's response in a reduced basis): 48 s on 16 vCPUs (AMD EPYC).", "phono3py and FourPhonon, phonon Boltzmann transport with three-phonon scattering and randomly sampled four-phonon processes, after a fit of force constants to given forces (12 atoms, 729 three-phonon q-points): 7.7 min on 16 vCPUs (AMD EPYC).", "Together these used 7.5 vCPU-hours."]}}